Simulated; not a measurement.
{"formula": "SrZnGa", "space_group": "Imm2", "property": "orbital make-up of the electronic states", "method": {"name": "r²SCAN, with Löwdin's projections of the states", "program": "our DFT code", "known_error": "In our tests on 61 crystals, our DFT code and VASP agreed within 0.05 eV on a centre and 1 point on a share nine times in ten, but another choice of orbitals often changes a share by 10 to 60% of itself, and typically moves a centre by 0.1 eV, or by 0.3 for an early metal's d and 0.7 for a metal's p."}, "notes": ["Our DFT code projects the states on free atoms' orbitals, made orthogonal by Löwdin's method, and our own script averages over energy, so counts and shares are approximate.", "A shell's centre is the mean energy of the middle 80% of its filled states, over all its element's atoms, and its marks are the means around their 10% and 90% points. Its count includes its share of the bonds, so a formally empty shell has one too.", "In our tests against measurement (in arXiv:1505.05245 and arXiv:2007.11150), r²SCAN put the d states of Zn and Cd 1.6 to 3.2 eV too high.", "Energies are from the Fermi level, and states are counted down to −17 eV. A shell may have gaps between its marks, so its centre is a mean and needn't be a level. Weight in a distant band can pull a mark far out, and the centre too.", "Densities of states are of both spins, and are converged to about 5%, except beside narrow peaks and in dips. Those at the Fermi level are averaged over about 0.1 eV, so beside a steep edge they take in its tail.", "The rest of the states lies in shells that aren't named, such as most elements' outer s, or in no orbital, as between the atoms. Most metals' empty p shells aren't projected on, so their neighbours' counts and shares take in part of that weight.", "The empty d shell of Sr is projected on for the shares, and not for the counts.", "The d shell of Sr is wide enough to take in part of the neighbours' states, so its weight at the Fermi level can be too high."], "values": {"filled_shells": {"Zn 3d": {"electrons_per_atom": 10.0, "centre_eV": -7.38, "lower_mark_eV": -7.6, "upper_mark_eV": -7.2}, "Ga 4s": {"electrons_per_atom": 1.5, "centre_eV": -6.09, "lower_mark_eV": -8.0, "upper_mark_eV": -2.6}, "Ga 4p": {"electrons_per_atom": 3.2, "centre_eV": -1.89, "lower_mark_eV": -5.1, "upper_mark_eV": -0.5}}, "states_at_the_fermi_level_per_eV_per_atom": 0.4, "mean_states_per_eV_per_atom_in_ranges_from_the_fermi_level": {"−1.5 to 0 eV": 0.52, "−0.3 to 0 eV": 0.36, "0 to 0.3 eV": 0.48, "0 to 1.5 eV": 0.42}, "shares_at_the_fermi_level_percent": {"Sr 4d": 47, "Ga 4p": 28, "Ga 4s": 2, "Zn 3d": 1, "the rest": 23}, "states_at_the_fermi_level_per_eV_per_atom_of_its_element": {"Sr 4d": 0.57, "Zn 3d": 0.007, "Ga 4s": 0.022, "Ga 4p": 0.34}}, "structure": {"cell": {"a": 4.628, "b": 7.661, "c": 7.956}, "sites": [["Sr", "2a", 0, 0, 0], ["Sr", "2b", 0, 0.5, 0.0758], ["Zn", "4d", 0, 0.2067, 0.373], ["Ga", "4d", 0, 0.3101, 0.7068]], "relaxed_in": "r²SCAN", "starting_structure": "a calculated one from the Open Quantum Materials Database"}, "ground_state": {"method": "r²SCAN", "program": "our DFT code", "energy_above_hull_meV_per_atom": 0, "magnetic_order": "none"}, "notes_on_the_results": {"notes": ["Within 1.5 eV of the Fermi level the density of states, per eV and atom and averaged over about 0.1 eV, is highest (0.81) at −0.90 eV. It stays above half of that from −1.68 to −0.58 eV, which reaches beyond those 1.5 eV. Within 1.5 eV of the Fermi level it is lowest (0.22) at +0.65 eV."]}, "run_times": {"this_property": ["Our DFT code, r²SCAN single point with density of states, 2 runs (6 atoms, 9×9×9 k-mesh, 16×16×16 k-mesh for the density of states): 48 to 53 s each on 16 vCPUs (AMD EPYC).", "Of these, the runs added for the analysis of the shells (methods run: r²SCAN) used 14 vCPU-minutes.", "Of these, the runs added for the analysis of the Fermi level (methods run: r²SCAN) used 13 vCPU-minutes.", "A calculation may also rest on runs that weren't added for it."]}}